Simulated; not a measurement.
{"formula": "KAc2AlO5", "space_group": "I4/mcm", "property": "relaxed structure and formation energy", "method": {"name": "r²SCAN", "program": "dft", "known_error": "On oxides and halides in our tests, it missed measured formation enthalpies by 0.07 eV per atom and volumes by 1% on average."}, "notes": ["A learned potential took the relaxation's first steps, and DFT finished it. No distortion of lower symmetry was looked for, except any that an order of spins or orbitals brings, so the crystal may be unstable against one.", "The values with spin–orbit coupling rest on a further run, with no atom moved. All the others leave it out.", "The hull is built from a list of measured and predicted phases of these elements, in the same method. Most of those were relaxed by a learned potential and then loosely by DFT, which in a few left the potential's cell as it was.", "A label such as O1 counts that element's sites, in the structure's order.", "The formation energy is relative to bcc K, fcc Al, fcc Ac and O₂ molecules.", "Our list of phases has no other structure of this formula, so none was compared.", "Actinium has no stable isotope, so this crystal is radioactive.", "The gap in r²SCAN is typically 20 to 30% too narrow, by our tests.", "With spin–orbit coupling a gap in r²SCAN is usually too narrow, so it needn't be nearer the real one than the gap without."], "structure": {"cell": {"a": 7.22, "c": 11.052}, "sites": [["K", "4a", 0, 0, 0.25], ["Al", "4b", 0, 0.5, 0.25], ["Ac", "8h", 0.1851, 0.6851, 0], ["O", "4c", 0, 0, 0], ["O", "16l", 0.1293, 0.6293, 0.3567]], "relaxed_in": "r²SCAN", "before_relaxation": {"source": "a calculated one from the Alexandria database", "space_group": "I4/mcm", "cell": {"a": 7.249, "c": 11.162}, "sites": [["K", "4a", 0, 0, 0.25], ["Al", "4b", 0, 0.5, 0.25], ["Ac", "8h", 0.1858, 0.6858, 0], ["O", "4c", 0, 0, 0], ["O", "16l", 0.1295, 0.6295, 0.3575]]}}, "values": {"formation_energy_eV_per_atom": -3.206, "energy_above_hull_meV_per_atom": 43, "cohesive_energy_eV_per_atom": 6.06, "band_gap_eV": 4.58, "gap_is_direct": true, "least_direct_gap_eV": 4.58, "density_g_per_cm3": 6.92, "volume_Å3_per_atom": 16.0, "magnetic_order": "none", "formation_energy_with_spin_orbit_eV_per_atom": -3.203, "band_gap_with_spin_orbit_eV": 4.46, "least_direct_gap_with_spin_orbit_eV": 4.46, "dimensions_of_bonding": 3, "is_polar": false, "nearest_neighbours_Å": {"Al–O": 1.77, "Ac–O": 2.47, "K–O": 2.76}, "neighbours": {"K": "10 O (2 at 2.76 and 8 at 3.07 Å)", "Al": "4 O at 1.77 Å [AlO₄ tetrahedron, angles 96 to 116°]", "Ac": "8 O (2 at 2.47, 2 at 2.64 and 4 at 2.80 Å)", "O1": "4 Ac at 2.64 Å and 2 K at 2.76 Å", "O2": "1 Al at 1.77 Å, 3 Ac (1 at 2.47 and 2 at 2.80 Å) and 2 K at 3.07 Å"}, "shortest_distances_of_other_pairs_Å": {"Al–Ac": 3.35, "K–Al": 3.61, "Ac–Ac": 3.73, "K–Ac": 3.82}, "lowest_mixture_of_other_formulas": [{"formula": "Ac2O3", "space_group": "P-3m1", "share_of_atoms": 0.556, "formation_energy_eV_per_atom": -3.6, "structure_is_from": "the Materials Project"}, {"formula": "KAlO2", "space_group": "Pbca", "share_of_atoms": 0.444, "formation_energy_eV_per_atom": -2.811, "structure_is_from": "the Materials Project"}], "energy_above_that_mixture_meV_per_atom": 43}, "notes_on_the_results": {"notes": ["Through its 4 O, Al shares edges with 4 Ac, and corners with 4 Ac. Through its 8 O, Ac shares faces with 5 Ac, edges with 2 Al, and corners with 2 Al and 2 Ac. That count leaves out K.", "No moments survive from a start with parallel spins.", "The band gap is direct, at Γ."]}, "run_times": {"relaxation_and_ground_state": ["The learned potential PET-MAD, first guess at the structure, which DFT may not use (18 atoms): 10 s on 4 vCPUs (Intel Xeon).", "r²SCAN single point, 3 runs (18 atoms): from 16 s (3×3×3 k-mesh) to 72 s (32 k-points, spin-polarised) on 4 vCPUs (Intel Xeon), summing to 1.9 min.", "r²SCAN relaxation (18 atoms, 32 k-points, 8 steps): 2.5 min on 4 vCPUs (Intel Xeon).", "r²SCAN single point with band energies (18 atoms, 32 k-points, bands at 42 k-points): 17 s on 16 vCPUs (Intel Xeon).", "r²SCAN single point with band energies, 3 runs (18 atoms, 32 k-points): from 18 s (bands at 4 k-points) to 28 s (bands at 13 k-points) on 4 vCPUs (Intel Xeon), summing to 66 s.", "r²SCAN+SOC single point with band energies, 2 runs (18 atoms, 3×3×3 k-mesh): 65 s (bands at 8 k-points) and 4.1 min (with a search for the band edges over many further k-points) on 16 vCPUs (Intel Xeon).", "Together these used 1.8 vCPU-hours."]}}